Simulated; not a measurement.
{"formula": "KCo(HCO2)3", "space_group": "P6_322", "property": "phonon spectrum", "method": {"name": "harmonic phonons by finite displacements in r²SCAN+U", "program": "Our DFT code for the forces and phonopy 4.13 for the interpolation, with our own scripts for the force constants and sums", "known_error": "In our tests of r²SCAN, 11 of 136 crystals with a measured structure had an imaginary mode, and in 7 crystals whose lowest mode was at 20i to 73i cm⁻¹, VASP's lay within 9 cm⁻¹ of it."}, "notes": ["The LO–TO splitting is from Born charges and ε∞ found by perturbation theory in our DFT code with PBEsol+U, on the crystal as relaxed in PBEsol+U, with a U of 3.32 eV on Co, so the longitudinal modes and the highest frequency are less sure than the rest.", "The zone's boundary is listed only where a wave doubles the cell.", "A negative frequency is an imaginary one.", "The remaining notes are on the crystal's structure and ground state.", "In our tests on oxides, the gap in r²SCAN with a U missed measured ones by 0.5 eV on average, and was about as often too wide as too narrow.", "r²SCAN+U can choose the wrong magnetic order, or give one to a crystal that really has none."], "caution": "Some of these results are doubtful; see the notes after them.", "values": {"has_imaginary_modes": null, "highest_frequency_cm-1": 3034, "optical_frequencies_at_gamma_cm-1": [57, 57, 63, 63, 70, 78, 78, 82, 111, 117, 117, 122, 126, 126, 162, 162, 165, 167, 167, 170, 176, 190, 191, 191, 191, 191, 215, 215, 217, 217, 222, 246, 256, 257, 257, 262, 262, 289, 297, 297, 308, 314, 315, 315, 349, 792, 798, 800, 800, 801, 801, 1080, 1080, 1083, 1083, 1084, 1084, 1377, 1383, 1383, 1385, 1386, 1386, 1395, 1395, 1401, 1402, 1402, 1406, 1581, 1592, 1592, 1595, 1595, 1688, 3032, 3032, 3032, 3032, 3032, 3034], "frequencies_at_zone_boundary_cm-1": {"M": [-8, 44, 60, 60, 73, 79, 82, 86, 87, 104, 105, 105, 116, 116, 120, 121, 132, 133, 138, 151, 155, 160, 168, 169, 183, 188, 192, 204, 204, 208, 220, 223, 224, 225, 244, 245, 247, 267, 277, 285, 287, 296, 296, 303, 314, 316, 344, 347, 794, 797, 797, 797, 803, 809, 1081, 1082, 1082, 1082, 1083, 1084, 1379, 1382, 1384, 1384, 1388, 1393, 1397, 1397, 1399, 1401, 1409, 1409, 1577, 1586, 1597, 1606, 1646, 1658, 3032, 3032, 3032, 3032, 3033, 3034], "A": [38, 38, 44, 44, 56, 56, 93, 93, 101, 101, 102, 102, 129, 129, 131, 131, 135, 135, 139, 139, 165, 165, 169, 169, 181, 181, 192, 192, 212, 212, 215, 215, 217, 217, 244, 244, 246, 246, 276, 276, 303, 303, 314, 314, 316, 316, 340, 340, 795, 795, 797, 797, 804, 804, 1080, 1080, 1083, 1083, 1083, 1083, 1381, 1381, 1382, 1382, 1388, 1388, 1398, 1398, 1399, 1399, 1406, 1406, 1578, 1578, 1608, 1608, 1686, 1686, 3032, 3032, 3032, 3032, 3033, 3033], "L": [40, 40, 52, 52, 73, 73, 78, 78, 98, 98, 102, 102, 109, 109, 119, 119, 132, 132, 152, 152, 156, 156, 175, 175, 190, 190, 207, 207, 214, 214, 215, 215, 222, 222, 233, 233, 261, 261, 276, 276, 297, 297, 298, 298, 317, 317, 338, 338, 794, 794, 799, 799, 805, 805, 1081, 1081, 1082, 1082, 1083, 1083, 1380, 1380, 1385, 1385, 1389, 1389, 1396, 1396, 1401, 1401, 1409, 1409, 1587, 1587, 1604, 1604, 1653, 1653, 3032, 3032, 3032, 3032, 3032, 3032]}, "dispersion_cm-1": {"(ζ, 0, 0)": {"ζ = 0": [0, 0, 0, 57, 60, 63, 63, 70, 78, 78, 82, 111, 117, 117, 122, 126, 136, 162, 165, 166, 167, 167, 170, 176, 190, 191, 191, 191, 197, 215, 217, 217, 222, 225, 246, 256, 257, 257, 262, 263, 289, 297, 308, 314, 315, 315, 336, 349, 792, 798, 800, 800, 801, 806, 1080, 1080, 1083, 1083, 1083, 1084, 1377, 1383, 1383, 1385, 1386, 1395, 1395, 1395, 1401, 1402, 1406, 1409, 1581, 1592, 1592, 1595, 1628, 1688, 3031, 3031, 3032, 3032, 3033, 3034], "ζ = 1/4*": [9, 26, 47, 61, 64, 70, 75, 77, 82, 91, 93, 107, 112, 113, 119, 129, 129, 149, 154, 160, 163, 166, 169, 172, 183, 187, 196, 196, 204, 208, 215, 220, 228, 229, 238, 250, 254, 261, 269, 272, 290, 296, 307, 311, 311, 316, 339, 349, 792, 797, 798, 799, 802, 808, 1080, 1081, 1083, 1083, 1083, 1084, 1378, 1383, 1383, 1385, 1387, 1394, 1396, 1397, 1399, 1402, 1408, 1409, 1579, 1587, 1595, 1602, 1633, 1676, 3032, 3032, 3032, 3032, 3033, 3033], "ζ = 1/2": [-8, 44, 60, 60, 73, 79, 82, 86, 87, 104, 105, 105, 116, 116, 120, 121, 132, 133, 138, 151, 155, 160, 168, 169, 183, 188, 192, 204, 204, 208, 220, 223, 224, 225, 244, 245, 247, 267, 277, 285, 287, 296, 296, 303, 314, 316, 344, 347, 794, 797, 797, 797, 803, 809, 1081, 1082, 1082, 1082, 1083, 1084, 1379, 1382, 1384, 1384, 1388, 1393, 1397, 1397, 1399, 1401, 1409, 1409, 1577, 1586, 1597, 1606, 1646, 1658, 3032, 3032, 3032, 3032, 3033, 3034]}, "(ζ, ζ, 0)": {"ζ = 0": [0, 0, 0, 57, 60, 63, 63, 70, 78, 78, 82, 111, 117, 117, 122, 126, 136, 162, 165, 166, 167, 167, 170, 176, 190, 191, 191, 191, 197, 215, 217, 217, 222, 225, 246, 256, 257, 257, 262, 263, 289, 297, 308, 314, 315, 315, 336, 349, 792, 798, 800, 800, 801, 806, 1080, 1080, 1083, 1083, 1083, 1084, 1377, 1383, 1383, 1385, 1386, 1395, 1395, 1395, 1401, 1402, 1406, 1409, 1581, 1592, 1592, 1595, 1628, 1688, 3031, 3031, 3032, 3032, 3033, 3034], "ζ = 1/3*": [17, 35, 59, 59, 81, 83, 83, 90, 99, 99, 105, 106, 106, 115, 125, 125, 134, 134, 144, 148, 148, 159, 159, 161, 178, 195, 201, 201, 209, 209, 211, 223, 224, 224, 237, 237, 272, 273, 273, 274, 292, 292, 292, 310, 310, 322, 344, 344, 795, 795, 798, 798, 800, 812, 1082, 1082, 1082, 1082, 1083, 1083, 1381, 1381, 1384, 1385, 1385, 1392, 1398, 1398, 1400, 1400, 1409, 1409, 1578, 1587, 1587, 1619, 1648, 1648, 3032, 3032, 3032, 3032, 3032, 3034], "ζ = 1/2": [-8, 44, 60, 60, 73, 79, 82, 86, 87, 104, 105, 105, 116, 116, 120, 121, 132, 133, 138, 151, 155, 160, 168, 169, 183, 188, 192, 204, 204, 208, 220, 223, 224, 225, 244, 245, 247, 267, 277, 285, 287, 296, 296, 303, 314, 316, 344, 347, 794, 797, 797, 797, 803, 809, 1081, 1082, 1082, 1082, 1083, 1084, 1379, 1382, 1384, 1384, 1388, 1393, 1397, 1397, 1399, 1401, 1409, 1409, 1577, 1586, 1597, 1606, 1646, 1658, 3032, 3032, 3032, 3032, 3033, 3034]}, "(0, 0, ζ)": {"ζ = 0": [0, 0, 0, 57, 57, 63, 63, 78, 78, 82, 86, 111, 117, 117, 126, 126, 131, 162, 162, 165, 167, 167, 170, 176, 191, 191, 191, 191, 205, 215, 215, 217, 217, 222, 246, 256, 257, 257, 262, 262, 297, 297, 303, 314, 315, 315, 333, 349, 792, 798, 800, 800, 801, 801, 1080, 1080, 1083, 1083, 1083, 1083, 1377, 1383, 1383, 1385, 1386, 1386, 1395, 1395, 1402, 1402, 1406, 1406, 1592, 1592, 1595, 1595, 1675, 1688, 3031, 3031, 3032, 3032, 3032, 3034], "ζ = 1/4*": [21, 30, 45, 53, 55, 61, 67, 80, 89, 93, 103, 107, 111, 126, 127, 128, 130, 150, 158, 160, 165, 166, 168, 173, 176, 190, 191, 202, 207, 210, 213, 220, 222, 222, 229, 242, 252, 266, 266, 278, 288, 308, 311, 312, 314, 316, 335, 346, 793, 797, 797, 798, 802, 803, 1080, 1080, 1083, 1083, 1083, 1083, 1379, 1381, 1384, 1384, 1386, 1388, 1396, 1397, 1401, 1401, 1406, 1406, 1582, 1584, 1603, 1605, 1679, 1688, 3032, 3032, 3032, 3032, 3032, 3033], "ζ = 1/2": [38, 38, 44, 44, 56, 56, 93, 93, 101, 101, 102, 102, 129, 129, 131, 131, 135, 135, 139, 139, 165, 165, 169, 169, 181, 181, 192, 192, 212, 212, 215, 215, 217, 217, 244, 244, 246, 246, 276, 276, 303, 303, 314, 314, 316, 316, 340, 340, 795, 795, 797, 797, 804, 804, 1080, 1080, 1083, 1083, 1083, 1083, 1381, 1381, 1382, 1382, 1388, 1388, 1398, 1398, 1399, 1399, 1406, 1406, 1578, 1578, 1608, 1608, 1686, 1686, 3032, 3032, 3032, 3032, 3033, 3033]}}, "density_of_states": {"bin_width_cm-1": 200, "percent_of_modes": [32, 25, 0, 5, 3, 7, 10, 7, 4, 0, 0, 0, 0, 0, 0, 7], "percent_imaginary": "<0.1"}, "mean_frequency_cm-1": null, "zero_point_energy_meV_per_atom": null, "vibrational_entropy_J_per_K_mol_atoms": null, "isochoric_heat_capacity_J_per_K_mol_atoms": null}, "structure": {"cell": {"a": 7.049, "c": 8.442}, "sites": [["K", "2b", 0, 0, 0.25], ["Co", "2c", "1/3", "2/3", 0.25], ["H", "6g", 0.5946, 0, 0], ["C", "6g", 0.4389, 0, 0], ["O", "12i", 0.0993, 0.4049, 0.1105]], "relaxed_in": "r²SCAN+U (U = 2.3 eV on Co)", "starting_structure": "a measured one from the Crystallography Open Database"}, "ground_state": {"method": "r²SCAN+U", "program": "our DFT code", "energy_above_hull_meV_per_atom": 120, "magnetic_order": "antiferromagnetic"}, "notes_on_the_results": {"notes": ["The force constants are from frozen waves at 4 distinct wavevectors, on a superlattice that is at least 14 Å across. One more wave was calculated, where the interpolation was imaginary.", "It isn't settled whether any mode is imaginary. The lowest calculated mode is 8i cm⁻¹ at M. That mode's stiffness is within the calculation's noise of zero. It has 35% of its kinetic energy on C, 30% on O, 15% on K and 13% on H. H moves furthest.", "The optical frequencies at Γ are without the shift of the longitudinal modes, which takes none above the highest.", "The sums over the modes don't count as values, since they need every mode to be real, which is in doubt. With every imaginary mode taken as a real one of the same size, the sums over the zone give a mean frequency of 769 cm⁻¹, a zero-point energy of 143.0 meV per atom, and at 298 K an entropy of 19.2 and a heat capacity of 14.3 J/(K·mol of atoms). The lowest gap in the spectrum runs from 349 to 792 cm⁻¹.", "The forces are those of its calculated antiferromagnetic order at 0 K.", "The dispersion's lines are in the reciprocal axes of the conventional cell, and run from Γ up to the wave that doubles the primitive cell. A point with * is interpolated, which is least sure for the lowest branches, and can make a real mode imaginary. At ζ = 0 the longitudinal modes have their shift for that direction. Here the interpolation may well make the lowest modes too soft.", "The remaining notes are on the crystal's structure and ground state.", "The lowest calculated mixture of competing phases rests on the fitted energy of Co, with which that metal's compounds are usually off by 0.1 eV for each of its atoms, and seldom by over 0.3. Alloys and other metal-rich compounds of Co are left out in r²SCAN+U, and one of them might lower the mixture."]}, "run_times": {"this_property": ["Our DFT code, r²SCAN+U single point (28 atoms, 48 k-points, spin-polarised): 38 s on 4 vCPUs (AMD EPYC).", "Our DFT code, r²SCAN+U single point, 92 runs (spin-polarised): from 18 s (28 atoms, 75 k-points) to 4.7 min (140 atoms, 15 k-points) on 16 vCPUs, summing to 2.7 h.", "Our DFT code, PBEsol+U single point, 2 runs (28 atoms, 48 k-points, spin-polarised): 19 to 22 s each on 4 vCPUs (AMD EPYC).", "Our DFT code, PBEsol+U single point (28 atoms, 135 k-points, spin-polarised): 19 s on 16 vCPUs (AMD EPYC).", "Our DFT code, PBEsol+U search for the lowest filling of the orbitals (28 atoms, 2×2×2 k-mesh, spin-polarised, light settings): 30 s on 4 vCPUs (AMD EPYC).", "Our DFT code, PBEsol+U relaxation (28 atoms, 48 k-points, spin-polarised, 6 steps): 17 s on 16 vCPUs (AMD EPYC).", "Our DFT code, PBEsol+U single point with band energies, 3 runs (28 atoms, 135 k-points, spin-polarised): from 17 s (bands at 6 k-points) to 33 s (bands at 40 k-points) on 16 vCPUs (AMD EPYC), summing to 79 s.", "Our DFT code, PBEsol+U DFPT permittivity and Born charges with their ground state (28 atoms, 48 k-points, spin-polarised): 3.4 min on 16 vCPUs (AMD EPYC).", "phonopy, phonon spectrum and thermal properties from given force constants (28 atoms): 6 s on 4 vCPUs (AMD EPYC).", "phonopy, phonon density of states from given force constants (28 atoms): 3 s on 4 vCPUs (AMD EPYC).", "phonopy, phonon dispersion from given force constants (28 atoms): 2 s on 4 vCPUs (AMD EPYC).", "Together these used 44 vCPU-hours."]}}